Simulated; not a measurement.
{"formula": "Y6SnGe2Te3", "space_group": "C2/m", "property": "orbital make-up of the electronic states", "method": {"name": "r²SCAN+rVV10, with Löwdin's projections of the states", "program": "our DFT code", "known_error": "In our tests on 61 crystals, our DFT code and VASP agreed within 0.05 eV on a centre and 1 point on a share nine times in ten, but another choice of orbitals often changes a share by 10 to 60% of itself, and typically moves a centre by 0.1 eV, or by 0.3 for an early metal's d and 0.7 for a metal's p."}, "notes": ["Our DFT code projects the states on free atoms' orbitals, made orthogonal by Löwdin's method, and our own script averages over energy, so counts and shares are approximate.", "A shell's centre is the mean energy of the middle 80% of its filled states, over all its element's atoms, and its marks are the means around their 10% and 90% points. Its count includes its share of the bonds, so a formally empty shell has one too.", "Energies are from the Fermi level, and states are counted down to −17 eV. A shell may have gaps between its marks, so its centre is a mean and needn't be a level. Weight in a distant band can pull a mark far out, and the centre too.", "Densities of states are of both spins, and are converged to about 5%, except beside narrow peaks and in dips. Those at the Fermi level are averaged over about 0.1 eV, so beside a steep edge they take in its tail.", "The rest of the states lies in shells that aren't named, such as most elements' outer s, or in no orbital, as between the atoms. Most metals' empty p shells aren't projected on, so their neighbours' counts and shares take in part of that weight.", "The d shell of Y is wide enough to take in part of the neighbours' states, so its weight in the filled states and at the Fermi level can be too high.", "These states are calculated without spin–orbit coupling, which would split Sn 5p and Te 5p."], "values": {"filled_shells": {"Y 4d": {"electrons_per_atom": 2.0, "centre_eV": -2.39, "lower_mark_eV": null, "upper_mark_eV": -0.6}, "Sn 5s": {"electrons_per_atom": 1.4, "centre_eV": -7.0, "lower_mark_eV": -7.4, "upper_mark_eV": -5.7}, "Sn 5p": {"electrons_per_atom": 3.2, "centre_eV": -1.31, "lower_mark_eV": -3.1, "upper_mark_eV": -0.5}, "Ge 4s": {"electrons_per_atom": 1.4, "centre_eV": -7.87, "lower_mark_eV": -8.2, "upper_mark_eV": -6.9}, "Ge 4p": {"electrons_per_atom": 3.3, "centre_eV": -1.43, "lower_mark_eV": -2.8, "upper_mark_eV": -0.7}, "Te 5s": {"electrons_per_atom": 1.7, "centre_eV": -11.86, "lower_mark_eV": -12.2, "upper_mark_eV": -11.3}, "Te 5p": {"electrons_per_atom": 4.6, "centre_eV": -3.52, "lower_mark_eV": -4.6, "upper_mark_eV": -2.1}}, "states_at_the_fermi_level_per_eV_per_atom": 0.13, "mean_states_per_eV_per_atom_in_ranges_from_the_fermi_level": {"−1.5 to 0 eV": 0.67, "−0.3 to 0 eV": 0.16, "0 to 0.3 eV": 0.12, "0 to 1.5 eV": 0.28}, "shares_at_the_fermi_level_percent": {"Y 4d": 62, "Sn 5p": 13, "Ge 4p": 12, "Te 5p": 10, "the rest": 3}, "states_at_the_fermi_level_per_eV_per_atom_of_its_element": {"Y 4d": 0.16, "Sn 5s": 0.0, "Sn 5p": 0.21, "Ge 4s": 0.0, "Ge 4p": 0.095, "Te 5s": 0.001, "Te 5p": 0.05}}, "structure": {"cell": {"a": 18.846, "b": 4.266, "c": 8.687, "beta": 104.04}, "sites": [["Y", "4i", 0.1656, 0, 0.1067], ["Y", "4i", 0.1744, 0, 0.5667], ["Y", "4i", 0.491, 0, 0.7522], ["Sn", "2a", 0, 0, 0], ["Ge", "4i", 0.3323, 0, 0.6642], ["Te", "2c", 0, 0, 0.5], ["Te", "4i", 0.3351, 0, 0.1673]], "relaxed_in": "r²SCAN+rVV10", "starting_structure": "a calculated one from the Alexandria database"}, "ground_state": {"method": "r²SCAN+rVV10", "program": "our DFT code", "energy_above_hull_meV_per_atom": 12, "magnetic_order": "none"}, "notes_on_the_results": {"notes": ["Part of Y 4d lies far down, among the s bands, which pull its lower mark down to −7.4 eV, so that isn't given as a value.", "Within 1.5 eV of the Fermi level the density of states, per eV and atom and averaged over about 0.1 eV, is highest (1.09) at −1.15 eV. It stays above half of that from −2.03 to −0.53 eV, which reaches beyond those 1.5 eV. Within 1.5 eV of the Fermi level it is lowest (0.11) at +0.05 eV."]}, "run_times": {"this_property": ["Our DFT code, r²SCAN+rVV10 single point with density of states (12 atoms, 405 k-points, 2,048-point k-mesh for the density of states): 2.4 min on 16 vCPUs (Intel Xeon)."]}}